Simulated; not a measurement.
{"formula": "SrPd2Ga2", "space_group": "P4/nmm", "property": "plasma frequency and Fermi velocity", "method": {"name": "r²SCAN", "program": "The DFT code and BoltzTraP2 26.3.1", "known_error": "In our tests on 28 metals, its plasma frequencies missed the measured ones by 13% in the median and were mostly too high, most of all in the magnets Fe and FeSn, at 1.7 and 2.6 times the measured."}, "notes": ["BoltzTraP2 interpolated the bands from 115 irreducible k-points. The sums over the Fermi surface are at 300 K, without spin–orbit coupling. The plasma frequency is Drude's, unscreened. All electrons are taken to have one mean free path λ, which isn't calculated. Correlations that make electrons heavier are left out."], "values": {"plasma_frequency_eV": 4.94, "rms_fermi_velocity_1e5_m_per_s": 6.25, "resistivity_times_mean_free_path_1e-16_ohm_m2": 13.3, "lowest_plasma_frequency_eV": 3.45, "highest_plasma_frequency_eV": 5.54, "resistivity_times_mean_free_path_along_best_axis_1e-16_ohm_m2": 10.4, "resistivity_times_mean_free_path_along_worst_axis_1e-16_ohm_m2": 30.0}, "structure": {"origin_choice": 2, "cell": {"a": 4.464, "c": 10.007}, "sites": [["Sr", "2c", 0.25, 0.25, 0.2458], ["Pd", "2a", 0.75, 0.25, 0], ["Pd", "2c", 0.25, 0.25, 0.6269], ["Ga", "2b", 0.75, 0.25, 0.5], ["Ga", "2c", 0.25, 0.25, 0.8804]], "relaxed_in": "r²SCAN", "starting_structure": "a calculated one from the Alexandria database"}, "ground_state": {"method": "r²SCAN", "program": "dft", "energy_above_hull_meV_per_atom": 19, "magnetic_order": "none"}, "notes_on_the_results": {"notes": ["The plasma frequency is 5.54 eV in the ab plane and 3.45 along c, with a root mean square of 4.94. On their own k-mesh, these sums have 0.48 states per eV and atom at the Fermi level.", "The resistivity times λ is 10.4 × 10⁻¹⁶ Ω m² in the ab plane and 30.0 along c, with a harmonic mean of 13.3."]}, "run_times": {"this_property": ["r²SCAN single point with band energies (10 atoms, 256 k-points, bands at 50 k-points): 18 s on 4 vCPUs (AMD EPYC).", "r²SCAN single point with band energies, 2 runs (10 atoms, 256 k-points): 14 s (bands at 115 k-points) and 17 s (bands at 320 k-points) on 16 vCPUs (AMD EPYC).", "BoltzTraP2, band interpolation and Boltzmann transport, 2 runs (10 atoms, 10 bands): 6 s (50 irreducible k-points) and 7 s (115 irreducible k-points) on 4 vCPUs (AMD EPYC).", "Together these used 10 vCPU-minutes."]}}